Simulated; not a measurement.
{"formula": "MgIn2Se4", "space_group": "P-42m", "property": "effective masses", "method": {"name": "r²SCAN+rVV10 without spin–orbit coupling or phonons, as the bare bands' conductivity masses, averaged over each edge's carriers at 300 K", "program": "The DFT code and BoltzTraP2 26.3.1", "known_error": "In our tests against HSE06 with spin–orbit coupling, r²SCAN's mean masses were 8% off for the electrons of 12 semiconductors and 13% off for the holes of nine, which were mostly too light."}, "notes": ["A carrier's mass is the harmonic mean over directions.", "The distance to the next band is the least at one k-point, among the states within 0.1 eV of the edge.", "Spin–orbit coupling on its heavy atoms can change the masses markedly.", "Spin–orbit coupling splits a degenerate valence top, and can make the holes' density-of-states mass lighter.", "The remaining notes are on the crystal's structure and ground state.", "The gap in r²SCAN+rVV10 is typically 20 to 30% too narrow, by our tests."], "caution": "The crystal's structure or ground state is in some doubt; see the notes after the results.", "structure": {"cell": {"a": 5.782, "c": 5.879}, "sites": [["Mg", "1a", 0, 0, 0], ["In", "2f", 0.5, 0, 0.5], ["Se", "4n", 0.2686, 0.2686, 0.2279]], "relaxed_in": "r²SCAN+rVV10", "starting_structure": "a calculated one from the Alexandria database"}, "values": {"electron_mass_mₑ": 0.18, "electron_masses_by_direction_mₑ": {"in the ab plane": 0.17, "along c": 0.2}, "electron_density_of_states_mass_mₑ": 0.17, "effective_density_of_conduction_states_at_300_K_per_cm3": 1.8e+18, "conduction_bottom_at": "Γ", "distance_to_the_next_conduction_band_eV": 0.96, "hole_mass_mₑ": 1.0, "hole_masses_by_direction_mₑ": {"in the ab plane": 0.94, "along c": 1.2}, "hole_density_of_states_mass_mₑ": 2.7, "effective_density_of_valence_states_at_300_K_per_cm3": 1.1e+20, "valence_top_at": "Γ", "distance_to_the_next_valence_band_eV": 0.0}, "ground_state": {"method": "r²SCAN+rVV10", "program": "dft", "energy_above_hull_meV_per_atom": 13, "magnetic_order": "none"}, "notes_on_the_results": {"notes": ["Two bands meet at the valence top, to within 5 meV.", "The remaining notes are on the crystal's structure and ground state.", "The crystal lies 13 meV per atom above another structure of this formula, one from the Materials Project in space group P-1."]}, "run_times": {"this_property": ["r²SCAN+rVV10 single point with band energies (7 atoms, 48 k-points, bands at 36 k-points): 12 s on 4 vCPUs (AMD EPYC).", "r²SCAN+rVV10 single point with band energies, 5 runs (7 atoms, 48 k-points): from 11 s (bands at 122 k-points) to 15 s (bands at 253 k-points) on 16 vCPUs (AMD EPYC), summing to 62 s.", "BoltzTraP2, band interpolation and Boltzmann transport (7 atoms, 4 bands, 573 irreducible k-points): 14 s on 4 vCPUs (Intel Xeon).", "Together these used 18 vCPU-minutes."]}}